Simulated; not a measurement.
{"material": "K on diamond(001)", "family": "contacts to diamond", "design": {"semiconductor": "diamond", "face": "(001)", "contact": "K", "termination": null}, "name": "K on diamond(001)", "semiconductor": "diamond", "semiconductor_face": "(001)", "contact": "K", "contact_structure": "bcc", "contact_space_group": "Im-3m", "spin": "none, so any magnetic order is left out", "terminating_element": null, "segregated_element": null, "method": "Periodic cells of alternating semiconductor and contact, each with two interfaces and its own orientation of the contact, which takes the strain. The learned potential PET-MAD chose each cell's endings and arrangement. Our DFT code then relaxed all but the semiconductor's middle in r²SCAN (PAW, 480 eV). A barrier joins r²SCAN's Fermi level to the bulk's HSE06 band edges through the electrostatic potential in that middle, with spin–orbit coupling in the valence edge. It and the interface energy are means of the cell's two interfaces. The interface energy is against the bulk semiconductor and the strained contact, whose strain energy is the learned potential's, at the chemical potentials given, which are in the middle of any range that is left free, and against the pure element for any added atoms. That with no reservoir has each cell at the potentials that favour it least, of those that the two crystals allow. A relaxation has settled once its forces are under 0.12 eV/Å and the next step promises under 0.03 eV, or once they are under 0.35 eV/Å and two steps have gained under 0.03 eV.", "check_against_measurements": {"summary": "This method failed its comparison with measurements on such contacts. Against published hole barriers of 38 contacts on bare or terminated diamond, it was 0.62 eV off (root mean square), and 0.31 eV too high on average. The difference between two contacts or terminations was 0.66 eV off, which ties with the 0.67 eV of predicting none. Compounds and interface energies are unchecked. That comparison came before terminated faces were made to keep their order, and a rerun of most of those cases was no better. The calculated gap is 5.30 eV, against a measured 5.47 (as quoted by Baumann and Nemanich, Journal of Applied Physics 83, 2072, 1998). So these values are this method's, and aren't known to be a real contact's.", "properties": {}}, "notes": ["every interface is clean and at 0 K; the search lets the outer 3 to 4 Å of each crystal mix, which for a reactive metal can take up most or all of the contact, as that may be only 11 Å thick", "the search is short and can miss the lowest arrangement, and the barriers have no image lowering or band bending", "the k-mesh is shifted to leave out the zone's centre, so states at a band's very edge aren't sampled; a negative barrier means that the Fermi level lies in the band, and its size is rough", "VASP supplied the band edges' small steps from the k-mesh to the true extrema, and the spin–orbit shift"], "caution": "Some of these results are doubtful; see the notes after them.", "electron_barrier_eV": 3.93, "hole_barrier_eV": 1.37, "hse06_band_gap_eV": 5.3, "interface_energy_J_per_m2": 4.52, "interface_energy_with_no_reservoir_J_per_m2": 4.52, "values_are": "means over the cells", "cells_without_a_result": 0, "barrier_standard_error_eV": 0.17, "barrier_standard_error_is": "from these cells' scatter", "chemical_potentials_against_the_elements_eV": {"C": 0.0, "K": 0.0}, "cells": [{"contact_face": "(100)", "contact_strains_percent": [-5.7, -5.7], "area_angstrom2": 25.4, "formula": "C92K5", "electron_barrier_eV": 3.79, "hole_barrier_eV": 1.51, "interface_energy_J_per_m2": 4.44, "k_mesh": [6, 6, 1], "largest_force_eV_per_angstrom": 0.133, "relaxation_settled": true, "thickest_mixed_layer_angstrom": 0.0, "contact_atoms": 5, "contact_atoms_over_3.6_angstrom_from_the_semiconductors": 1, "structure_from_the_learned_potential": {"lattice_angstrom": [[5.035, 0.0, 0.0], [0.0, 5.035, 0.0], [-1.163, 1.23, 31.988]], "species": ["K", "K", "C", "C", "C", "C", "C", "C", "C", "C", "C", "C", "C", "C", "C", "C", "C", "C", "C", "C", "C", "C", "C", "C", "C", "C", "C", "C", "C", "C", "C", "C", "C", "C", "C", "C", "C", "C", "C", "C", "C", "C", "C", "C", "C", "C", "C", "C", "C", "C", "C", "C", "C", "C", "C", "C", "C", "C", "C", "C", "C", "C", "C", "C", "C", "C", "C", "C", "C", "C", "C", "C", "C", "C", "C", "C", "C", "C", "C", "C", "C", "C", "C", "C", "C", "C", "C", "C", "C", "C", "C", "C", "C", "C", "K", "K", "K"], "cartesian_positions_angstrom": [[1.25, 5.026, -12.272], [3.769, 2.509, -11.645], [5.036, 4.312, -9.657], [5.036, 0.724, -9.653], [2.519, 4.313, -9.655], [2.516, 0.725, -9.651], [1.261, 3.875, -8.924], [1.258, 1.164, -8.922], [3.777, 1.162, -8.919], [3.779, 3.876, -8.92], [1.262, 2.519, -8.121], [3.779, 2.518, -8.118], [3.779, 0.001, -7.884], [1.262, 5.036, -7.885], [2.52, 2.518, -7.185], [5.039, 2.517, -7.184], [5.039, 5.035, -7.053], [2.519, 0.001, -7.053], [5.037, 3.759, -6.226], [2.52, 3.759, -6.226], [2.518, 1.277, -6.227], [5.038, 1.276, -6.226], [1.261, 3.757, -5.338], [3.778, 1.276, -5.339], [1.26, 1.276, -5.338], [3.778, 3.758, -5.338], [1.258, 5.034, -4.456], [3.777, -0.0, -4.456], [1.259, 2.517, -4.441], [3.777, 2.516, -4.442], [2.518, 2.518, -3.561], [2.518, 0.0, -3.561], [0.0, 2.518, -3.561], [0.0, 0.0, -3.561], [2.518, 3.777, -2.67], [2.518, 1.259, -2.67], [0.0, 3.777, -2.67], [0.0, 1.259, -2.67], [3.777, 1.259, -1.78], [3.777, 3.777, -1.78], [1.259, 1.259, -1.78], [1.259, 3.777, -1.78], [3.777, 2.518, -0.89], [3.777, 5.036, -0.89], [1.259, 2.518, -0.89], [1.259, 5.036, -0.89], [0.0, 0.0, 0.0], [0.0, 2.518, 0.0], [2.518, 0.0, 0.0], [2.518, 2.518, 0.0], [0.0, 1.259, 0.89], [0.0, 3.777, 0.89], [2.518, 1.259, 0.89], [2.518, 3.777, 0.89], [1.259, 3.777, 1.78], [1.259, 1.259, 1.78], [3.777, 3.777, 1.78], [3.777, 1.259, 1.78], [1.259, 0.0, 2.67], [1.259, 2.518, 2.67], [3.777, 0.0, 2.67], [3.777, 2.518, 2.67], [2.518, 2.518, 3.561], [2.518, 0.0, 3.561], [5.036, 2.518, 3.561], [5.036, 0.0, 3.561], [-0.001, 1.259, 4.441], [5.034, 3.776, 4.441], [2.517, 1.259, 4.456], [2.516, 3.777, 4.456], [1.239, 3.777, 5.338], [3.794, 1.259, 5.338], [3.794, 3.776, 5.338], [1.239, 1.259, 5.337], [1.239, 2.517, 6.226], [3.793, 2.517, 6.228], [3.794, 5.035, 6.227], [1.239, 5.036, 6.227], [2.516, 2.518, 7.052], [2.516, 0.001, 7.051], [5.034, 2.516, 7.185], [5.033, 0.0, 7.187], [2.516, 1.258, 7.882], [2.517, 3.777, 7.884], [5.034, 3.776, 8.118], [5.034, 1.259, 8.121], [3.674, 3.776, 8.919], [1.355, 3.777, 8.921], [3.677, 1.258, 8.921], [1.351, 1.259, 8.923], [3.234, 2.514, 9.651], [3.234, 0.002, 9.652], [1.794, 2.513, 9.654], [1.794, 0.002, 9.654], [5.031, 3.775, 11.564], [2.515, 1.264, 12.527], [0.024, 3.765, 15.996]]}, "structure_relaxed_in_r2scan": {"lattice_angstrom": [[5.035, 0.0, 0.0], [0.0, 5.035, 0.0], [-1.15, 1.242, 32.154]], "species": ["K", "K", "C", "C", "C", "C", "C", "C", "C", "C", "C", "C", "C", "C", "C", "C", "C", "C", "C", "C", "C", "C", "C", "C", "C", "C", "C", "C", "C", "C", "C", "C", "C", "C", "C", "C", "C", "C", "C", "C", "C", "C", "C", "C", "C", "C", "C", "C", "C", "C", "C", "C", "C", "C", "C", "C", "C", "C", "C", "C", "C", "C", "C", "C", "C", "C", "C", "C", "C", "C", "C", "C", "C", "C", "C", "C", "C", "C", "C", "C", "C", "C", "C", "C", "C", "C", "C", "C", "C", "C", "C", "C", "C", "C", "K", "K", "K"], "cartesian_positions_angstrom": [[1.266, 5.034, -12.308], [3.779, 2.516, -11.513], [5.04, 4.305, -9.658], [5.04, 0.731, -9.659], [2.522, 4.306, -9.657], [2.522, 0.731, -9.658], [1.263, 3.866, -8.941], [1.263, 1.171, -8.94], [3.781, 1.165, -8.932], [3.781, 3.872, -8.932], [1.262, 2.519, -8.137], [3.779, 2.518, -8.132], [3.776, 0.0, -7.895], [1.26, 5.036, -7.897], [2.52, 2.517, -7.194], [5.039, 2.517, -7.196], [5.036, 5.036, -7.058], [2.517, 0.0, -7.057], [5.037, 3.757, -6.233], [2.518, 3.757, -6.231], [2.518, 1.278, -6.229], [5.037, 1.278, -6.231], [1.259, 3.757, -5.342], [3.778, 1.278, -5.34], [1.259, 1.277, -5.34], [3.778, 3.757, -5.342], [1.259, 5.034, -4.458], [3.776, -0.001, -4.459], [1.259, 2.518, -4.444], [3.776, 2.518, -4.443], [2.518, 2.518, -3.561], [2.518, 0.0, -3.561], [0.0, 2.518, -3.561], [0.0, 0.0, -3.561], [2.518, 3.777, -2.67], [2.518, 1.259, -2.67], [0.0, 3.777, -2.67], [0.0, 1.259, -2.67], [3.777, 1.259, -1.78], [3.777, 3.777, -1.78], [1.259, 1.259, -1.78], [1.259, 3.777, -1.78], [3.777, 2.518, -0.89], [3.777, 5.036, -0.89], [1.259, 2.518, -0.89], [1.259, 5.036, -0.89], [0.0, 0.0, 0.0], [0.0, 2.518, 0.0], [2.518, 0.0, 0.0], [2.518, 2.518, 0.0], [0.0, 1.259, 0.89], [0.0, 3.777, 0.89], [2.518, 1.259, 0.89], [2.518, 3.777, 0.89], [1.259, 3.777, 1.78], [1.259, 1.259, 1.78], [3.777, 3.777, 1.78], [3.777, 1.259, 1.78], [1.259, 0.0, 2.67], [1.259, 2.518, 2.67], [3.777, 0.0, 2.67], [3.777, 2.518, 2.67], [2.518, 2.518, 3.561], [2.518, 0.0, 3.561], [5.036, 2.518, 3.561], [5.036, 0.0, 3.561], [0.002, 1.259, 4.443], [5.037, 3.777, 4.442], [2.518, 1.259, 4.458], [2.518, 3.776, 4.458], [1.24, 3.778, 5.341], [3.796, 1.26, 5.34], [3.797, 3.777, 5.339], [1.241, 1.259, 5.342], [1.242, 2.518, 6.23], [3.797, 2.518, 6.229], [3.797, 5.036, 6.229], [1.241, 5.036, 6.231], [2.519, 2.514, 7.057], [2.52, 0.0, 7.056], [5.037, 2.518, 7.193], [5.036, -0.0, 7.194], [2.521, 1.257, 7.897], [2.52, 3.775, 7.892], [5.038, 3.776, 8.13], [5.038, 1.259, 8.134], [3.684, 3.776, 8.93], [1.357, 3.776, 8.929], [3.692, 1.258, 8.941], [1.349, 1.258, 8.94], [3.249, 2.516, 9.656], [3.248, 0.001, 9.656], [1.792, 2.516, 9.655], [1.792, 0.001, 9.655], [5.039, 3.775, 11.474], [2.522, 1.258, 12.427], [0.001, 3.761, 16.151]]}}, {"contact_face": "(110)", "contact_strains_percent": [-0.0, -5.7], "area_angstrom2": 38.0, "formula": "C110K8", "electron_barrier_eV": 3.53, "hole_barrier_eV": 1.77, "interface_energy_J_per_m2": 4.48, "rough_electron_barriers_at_the_semiconductors_upper_and_lower_faces_from_the_field_in_its_middle_eV": [3.43, 3.63], "k_mesh": [6, 4, 1], "largest_force_eV_per_angstrom": 0.184, "relaxation_settled": true, "thickest_mixed_layer_angstrom": 0.0, "contact_atoms": 8, "contact_atoms_over_3.6_angstrom_from_the_semiconductors": 4, "structure_from_the_learned_potential": {"lattice_angstrom": [[5.035, 0.0, 0.0], [0.0, 7.553, 0.0], [-1.901, 4.504, 31.87]], "species": ["K", "K", "C", "C", "C", "C", "C", "C", "C", "C", "C", "C", "C", "C", "C", "C", "C", "C", "C", "C", "C", "C", "C", "C", "C", "C", "C", "C", "C", "C", "C", "C", "C", "C", "C", "C", "C", "C", "C", "C", "C", "C", "C", "C", "C", "C", "C", "C", "C", "C", "C", "C", "C", "C", "C", "C", "C", "C", "C", "C", "C", "C", "C", "C", "C", "C", "C", "C", "C", "C", "C", "C", "C", "C", "C", "C", "C", "C", "C", "C", "C", "C", "C", "C", "C", "C", "C", "C", "C", "C", "C", "C", "C", "C", "C", "C", "C", "C", "C", "C", "C", "C", "C", "C", "C", "C", "C", "C", "C", "C", "C", "C", "K", "K", "K", "K", "K", "K"], "cartesian_positions_angstrom": [[0.202, 6.498, -10.519], [3.442, 2.771, -9.386], [3.776, 5.573, -7.851], [3.777, 7.017, -7.842], [1.26, 7.002, -7.84], [1.257, 5.584, -7.84], [2.511, 7.453, -7.125], [0.009, 7.453, -7.124], [0.009, 5.14, -7.123], [2.509, 5.141, -7.125], [0.54, 2.519, -7.026], [1.972, 2.518, -7.018], [0.049, 1.235, -6.312], [0.048, 3.804, -6.313], [2.467, 1.233, -6.31], [2.467, 3.803, -6.309], [2.519, 6.296, -6.093], [0.002, 6.296, -6.095], [3.777, 3.755, -5.435], [3.776, 1.282, -5.433], [1.258, 1.19, -5.32], [1.257, 3.847, -5.322], [3.778, 6.294, -5.272], [1.26, 6.296, -5.26], [3.776, 2.519, -4.503], [1.258, 2.518, -4.462], [3.776, 5.019, -4.454], [3.777, 0.016, -4.454], [1.259, 7.548, -4.414], [1.259, 5.043, -4.413], [2.518, 0.0, -3.561], [2.518, 2.518, -3.561], [2.518, 5.036, -3.561], [0.0, 0.0, -3.561], [0.0, 2.518, -3.561], [0.0, 5.036, -3.561], [2.518, 1.259, -2.67], [2.518, 3.777, -2.67], [2.518, 6.294, -2.67], [0.0, 1.259, -2.67], [0.0, 3.777, -2.67], [5.036, 6.294, -2.67], [3.777, 6.294, -1.78], [3.777, 1.259, -1.78], [3.777, 3.777, -1.78], [1.259, 6.294, -1.78], [1.259, 1.259, -1.78], [1.259, 3.777, -1.78], [3.777, 7.553, -0.89], [3.777, 2.518, -0.89], [3.777, 5.036, -0.89], [1.259, 7.553, -0.89], [1.259, 2.518, -0.89], [1.259, 5.036, -0.89], [0.0, 5.036, 0.0], [0.0, 0.0, 0.0], [0.0, 2.518, 0.0], [2.518, 5.036, 0.0], [2.518, 0.0, 0.0], [2.518, 2.518, 0.0], [0.0, 6.294, 0.89], [0.0, 1.259, 0.89], [0.0, 3.777, 0.89], [2.518, 6.294, 0.89], [2.518, 1.259, 0.89], [2.518, 3.777, 0.89], [1.259, 3.777, 1.78], [1.259, 6.294, 1.78], [1.259, 1.259, 1.78], [3.777, 3.777, 1.78], [3.777, 6.294, 1.78], [3.777, 1.259, 1.78], [1.259, 5.036, 2.67], [1.259, 7.553, 2.67], [1.259, 2.518, 2.67], [3.777, 5.036, 2.67], [3.777, 7.553, 2.67], [3.777, 2.518, 2.67], [2.518, 2.518, 3.561], [2.518, 5.036, 3.561], [2.518, 0.0, 3.561], [5.036, 2.518, 3.561], [5.036, 5.036, 3.561], [5.036, 0.0, 3.561], [5.036, 3.777, 4.451], [2.517, 3.776, 4.451], [2.521, 1.258, 4.452], [2.515, 6.295, 4.451], [5.032, 1.258, 4.451], [0.002, 6.295, 4.45], [1.258, 1.244, 5.327], [3.776, 6.303, 5.329], [3.777, 1.248, 5.331], [1.259, 6.307, 5.331], [1.259, 3.73, 5.338], [3.776, 3.823, 5.339], [1.26, 4.908, 6.222], [3.777, 2.647, 6.222], [3.775, 7.492, 6.244], [1.259, 0.061, 6.248], [1.259, 2.479, 6.283], [3.776, 5.073, 6.292], [2.581, 2.391, 7.04], [0.061, 5.162, 7.048], [4.974, 2.394, 7.044], [2.457, 5.162, 7.052], [2.517, 7.557, 7.185], [-0.001, 0.002, 7.184], [4.543, 1.314, 7.839], [3.007, 1.315, 7.841], [2.025, 6.243, 7.846], [0.49, 6.241, 7.846], [1.258, 3.578, 9.334], [3.779, 7.205, 10.077], [3.758, 3.442, 13.24], [1.258, 7.208, 14.222], [1.155, 3.422, 17.254], [3.892, 7.216, 18.408]]}, "structure_relaxed_in_r2scan": {"lattice_angstrom": [[5.035, 0.0, 0.0], [0.0, 7.553, 0.0], [-1.902, 4.52, 31.974]], "species": ["K", "K", "C", "C", "C", "C", "C", "C", "C", "C", "C", "C", "C", "C", "C", "C", "C", "C", "C", "C", "C", "C", "C", "C", "C", "C", "C", "C", "C", "C", "C", "C", "C", "C", "C", "C", "C", "C", "C", "C", "C", "C", "C", "C", "C", "C", "C", "C", "C", "C", "C", "C", "C", "C", "C", "C", "C", "C", "C", "C", "C", "C", "C", "C", "C", "C", "C", "C", "C", "C", "C", "C", "C", "C", "C", "C", "C", "C", "C", "C", "C", "C", "C", "C", "C", "C", "C", "C", "C", "C", "C", "C", "C", "C", "C", "C", "C", "C", "C", "C", "C", "C", "C", "C", "C", "C", "C", "C", "C", "C", "C", "C", "K", "K", "K", "K", "K", "K"], "cartesian_positions_angstrom": [[0.046, 6.472, -10.495], [3.594, 2.722, -9.33], [3.774, 5.548, -7.917], [3.773, 7.051, -7.909], [1.262, 6.998, -7.815], [1.26, 5.598, -7.822], [2.522, 7.46, -7.144], [-0.007, 7.458, -7.143], [-0.006, 5.142, -7.144], [2.519, 5.14, -7.147], [0.54, 2.522, -7.009], [1.966, 2.523, -7.008], [0.044, 1.227, -6.323], [0.042, 3.818, -6.322], [2.468, 1.231, -6.323], [2.47, 3.815, -6.323], [2.524, 6.298, -6.106], [-0.007, 6.297, -6.104], [3.773, 3.761, -5.436], [3.774, 1.279, -5.439], [1.256, 1.193, -5.331], [1.256, 3.848, -5.332], [3.774, 6.298, -5.27], [1.26, 6.296, -5.267], [3.777, 2.519, -4.506], [1.259, 2.52, -4.464], [3.777, 5.023, -4.452], [3.777, 0.019, -4.452], [1.259, 7.549, -4.413], [1.259, 5.044, -4.413], [2.518, 0.0, -3.561], [2.518, 2.518, -3.561], [2.518, 5.036, -3.561], [0.0, 0.0, -3.561], [0.0, 2.518, -3.561], [0.0, 5.036, -3.561], [2.518, 1.259, -2.67], [2.518, 3.777, -2.67], [2.518, 6.294, -2.67], [0.0, 1.259, -2.67], [0.0, 3.777, -2.67], [5.036, 6.294, -2.67], [3.777, 6.294, -1.78], [3.777, 1.259, -1.78], [3.777, 3.777, -1.78], [1.259, 6.294, -1.78], [1.259, 1.259, -1.78], [1.259, 3.777, -1.78], [3.777, 7.553, -0.89], [3.777, 2.518, -0.89], [3.777, 5.036, -0.89], [1.259, 7.553, -0.89], [1.259, 2.518, -0.89], [1.259, 5.036, -0.89], [0.0, 5.036, 0.0], [0.0, 0.0, 0.0], [0.0, 2.518, 0.0], [2.518, 5.036, 0.0], [2.518, 0.0, 0.0], [2.518, 2.518, 0.0], [0.0, 6.294, 0.89], [0.0, 1.259, 0.89], [0.0, 3.777, 0.89], [2.518, 6.294, 0.89], [2.518, 1.259, 0.89], [2.518, 3.777, 0.89], [1.259, 3.777, 1.78], [1.259, 6.294, 1.78], [1.259, 1.259, 1.78], [3.777, 3.777, 1.78], [3.777, 6.294, 1.78], [3.777, 1.259, 1.78], [1.259, 5.036, 2.67], [1.259, 7.553, 2.67], [1.259, 2.518, 2.67], [3.777, 5.036, 2.67], [3.777, 7.553, 2.67], [3.777, 2.518, 2.67], [2.518, 2.518, 3.561], [2.518, 5.036, 3.561], [2.518, 0.0, 3.561], [5.036, 2.518, 3.561], [5.036, 5.036, 3.561], [5.036, 0.0, 3.561], [5.035, 3.777, 4.452], [2.52, 3.777, 4.452], [2.52, 1.255, 4.453], [2.517, 6.299, 4.455], [5.035, 1.254, 4.452], [-0.001, 6.299, 4.456], [1.26, 1.247, 5.336], [3.775, 6.303, 5.343], [3.778, 1.252, 5.336], [1.258, 6.303, 5.337], [1.26, 3.737, 5.339], [3.778, 3.82, 5.342], [1.26, 4.926, 6.213], [3.777, 2.631, 6.213], [3.774, 7.507, 6.263], [1.256, 0.049, 6.262], [1.259, 2.477, 6.282], [3.779, 5.075, 6.293], [2.574, 2.402, 7.054], [0.057, 5.147, 7.064], [4.979, 2.401, 7.054], [2.464, 5.146, 7.063], [2.514, 7.554, 7.21], [-0.001, 0.002, 7.21], [4.549, 1.325, 7.861], [3.001, 1.324, 7.859], [2.025, 6.23, 7.861], [0.492, 6.233, 7.863], [1.256, 3.579, 9.474], [3.777, 7.197, 10.121], [3.718, 3.394, 13.512], [1.215, 7.175, 14.278], [1.18, 3.418, 17.337], [3.855, 7.215, 18.334]]}}, {"contact_face": "(100)", "contact_strains_percent": [5.4, 5.4], "area_angstrom2": 31.7, "formula": "C108K6", "electron_barrier_eV": 4.09, "hole_barrier_eV": 1.2, "interface_energy_J_per_m2": 4.51, "k_mesh": [6, 6, 1], "largest_force_eV_per_angstrom": 0.156, "relaxation_settled": true, "thickest_mixed_layer_angstrom": 0.0, "contact_atoms": 6, "contact_atoms_over_3.6_angstrom_from_the_semiconductors": 2, "structure_from_the_learned_potential": {"lattice_angstrom": [[2.518, 5.035, 0.0], [-5.035, 2.518, 0.0], [2.68, -1.314, 33.168]], "species": ["K", "K", "C", "C", "C", "C", "C", "C", "C", "C", "C", "C", "C", "C", "C", "C", "C", "C", "C", "C", "C", "C", "C", "C", "C", "C", "C", "C", "C", "C", "C", "C", "C", "C", "C", "C", "C", "C", "C", "C", "C", "C", "C", "C", "C", "C", "C", "C", "C", "C", "C", "C", "C", "C", "C", "C", "C", "C", "C", "C", "C", "C", "C", "C", "C", "C", "C", "C", "C", "C", "C", "C", "C", "C", "C", "C", "C", "C", "C", "C", "C", "C", "C", "C", "C", "C", "C", "C", "C", "C", "C", "C", "C", "C", "C", "C", "C", "C", "C", "C", "C", "C", "C", "C", "C", "C", "C", "C", "C", "C", "K", "K", "K", "K"], "cartesian_positions_angstrom": [[-3.805, 2.901, -12.306], [-0.021, 4.273, -11.26], [-2.499, 1.747, -9.68], [-0.014, 0.77, -9.674], [-2.474, 3.223, -9.58], [-2.557, 6.85, -9.568], [-3.787, 3.701, -8.944], [-1.244, 6.373, -8.943], [-1.254, 1.262, -8.919], [1.37, 3.855, -8.837], [-1.372, 3.694, -8.832], [-3.755, 5.043, -8.1], [-1.28, 5.028, -8.097], [-1.147, 2.496, -7.991], [1.151, 5.058, -7.992], [-3.774, 2.519, -7.91], [-2.518, 5.035, -7.156], [0.045, 2.515, -7.126], [-0.041, 5.038, -7.126], [-0.013, 0.021, -7.085], [-2.502, 2.5, -7.083], [-2.528, 6.295, -6.237], [-2.505, 3.777, -6.236], [0.002, 3.776, -6.236], [0.012, 1.266, -6.216], [-0.008, 6.287, -6.217], [-1.255, 3.774, -5.344], [1.258, 3.779, -5.343], [-3.769, 3.778, -5.337], [-1.265, 6.293, -5.337], [-1.256, 1.26, -5.333], [-1.259, 5.033, -4.45], [1.259, 2.52, -4.45], [1.263, 5.036, -4.449], [-1.261, 2.518, -4.448], [-3.778, 2.518, -4.449], [0.0, 5.036, -3.561], [-2.518, 2.518, -3.561], [-2.518, 5.036, -3.561], [0.0, 0.0, -3.561], [0.0, 2.518, -3.561], [0.0, 6.294, -2.67], [-2.518, 3.777, -2.67], [-2.518, 6.294, -2.67], [0.0, 1.259, -2.67], [0.0, 3.777, -2.67], [1.259, 3.777, -1.78], [-1.259, 1.259, -1.78], [-1.259, 3.777, -1.78], [-1.259, 6.294, -1.78], [-3.777, 3.777, -1.78], [1.259, 5.036, -0.89], [-1.259, 2.518, -0.89], [-1.259, 5.036, -0.89], [-3.777, 2.518, -0.89], [1.259, 2.518, -0.89], [-2.518, 5.036, 0.0], [0.0, 0.0, 0.0], [0.0, 2.518, 0.0], [0.0, 5.036, 0.0], [-2.518, 2.518, 0.0], [-2.518, 6.294, 0.89], [0.0, 1.259, 0.89], [0.0, 3.777, 0.89], [-2.518, 1.259, 0.89], [-2.518, 3.777, 0.89], [-1.259, 3.777, 1.78], [-1.259, 6.294, 1.78], [-3.777, 3.777, 1.78], [1.259, 3.777, 1.78], [-1.259, 1.259, 1.78], [-1.259, 5.036, 2.67], [-3.777, 2.518, 2.67], [1.259, 2.518, 2.67], [1.259, 5.036, 2.67], [-1.259, 2.518, 2.67], [0.0, 2.518, 3.561], [0.0, 5.036, 3.561], [-2.518, 2.518, 3.561], [-2.518, 5.036, 3.561], [0.0, 0.0, 3.561], [-0.0, 3.778, 4.444], [-2.511, 6.295, 4.446], [-2.525, 3.775, 4.448], [-0.006, 1.26, 4.453], [-2.517, 1.258, 4.452], [1.27, 3.784, 5.327], [-1.27, 3.771, 5.327], [-1.262, 1.259, 5.345], [-3.79, 3.776, 5.346], [-1.248, 6.295, 5.346], [1.241, 2.537, 6.195], [-1.245, 5.016, 6.196], [-1.305, 2.52, 6.233], [1.3, 5.034, 6.237], [-3.78, 2.518, 6.266], [-2.519, 5.036, 7.02], [-0.115, 2.541, 7.099], [0.107, 5.013, 7.105], [-2.543, 2.511, 7.208], [-5.015, 2.524, 7.211], [-0.115, 6.213, 7.946], [0.108, 1.339, 7.947], [-0.005, 3.775, 8.029], [-2.509, 3.854, 8.053], [-2.532, 6.219, 8.057], [-3.82, 4.331, 8.68], [-1.219, 5.741, 8.693], [1.239, 3.29, 8.784], [-1.247, 4.264, 8.791], [-1.284, 1.732, 10.375], [-2.536, 5.392, 11.442], [-1.29, 1.536, 14.717], [-2.523, 5.316, 17.579]]}, "structure_relaxed_in_r2scan": {"lattice_angstrom": [[2.518, 5.035, 0.0], [-5.035, 2.518, 0.0], [2.612, -1.304, 33.033]], "species": ["K", "K", "C", "C", "C", "C", "C", "C", "C", "C", "C", "C", "C", "C", "C", "C", "C", "C", "C", "C", "C", "C", "C", "C", "C", "C", "C", "C", "C", "C", "C", "C", "C", "C", "C", "C", "C", "C", "C", "C", "C", "C", "C", "C", "C", "C", "C", "C", "C", "C", "C", "C", "C", "C", "C", "C", "C", "C", "C", "C", "C", "C", "C", "C", "C", "C", "C", "C", "C", "C", "C", "C", "C", "C", "C", "C", "C", "C", "C", "C", "C", "C", "C", "C", "C", "C", "C", "C", "C", "C", "C", "C", "C", "C", "C", "C", "C", "C", "C", "C", "C", "C", "C", "C", "C", "C", "C", "C", "C", "C", "K", "K", "K", "K"], "cartesian_positions_angstrom": [[-3.719, 2.965, -12.263], [-0.008, 4.376, -11.358], [-2.495, 1.742, -9.716], [-0.022, 0.772, -9.694], [-2.469, 3.24, -9.583], [-2.56, 6.835, -9.574], [-3.781, 3.713, -8.968], [-1.25, 6.366, -8.964], [-1.258, 1.258, -8.924], [1.366, 3.855, -8.844], [-1.367, 3.693, -8.841], [-3.753, 5.041, -8.103], [-1.281, 5.031, -8.103], [-1.156, 2.484, -7.997], [1.154, 5.065, -7.993], [-3.774, 2.518, -7.926], [-2.517, 5.037, -7.164], [0.043, 2.512, -7.131], [-0.045, 5.039, -7.129], [-0.015, 0.02, -7.091], [-2.5, 2.499, -7.088], [-2.53, 6.295, -6.239], [-2.507, 3.779, -6.239], [0.0, 3.775, -6.24], [0.012, 1.266, -6.22], [-0.012, 6.286, -6.22], [-1.256, 3.775, -5.346], [1.255, 3.778, -5.344], [-3.769, 3.777, -5.337], [-1.266, 6.292, -5.339], [-1.259, 1.26, -5.336], [-1.259, 5.034, -4.451], [1.259, 2.518, -4.451], [1.262, 5.036, -4.45], [-1.262, 2.519, -4.45], [-3.777, 2.517, -4.449], [0.0, 5.036, -3.561], [-2.518, 2.518, -3.561], [-2.518, 5.036, -3.561], [0.0, 0.0, -3.561], [0.0, 2.518, -3.561], [0.0, 6.294, -2.67], [-2.518, 3.777, -2.67], [-2.518, 6.294, -2.67], [0.0, 1.259, -2.67], [0.0, 3.777, -2.67], [1.259, 3.777, -1.78], [-1.259, 1.259, -1.78], [-1.259, 3.777, -1.78], [-1.259, 6.294, -1.78], [-3.777, 3.777, -1.78], [1.259, 5.036, -0.89], [-1.259, 2.518, -0.89], [-1.259, 5.036, -0.89], [-3.777, 2.518, -0.89], [1.259, 2.518, -0.89], [-2.518, 5.036, 0.0], [0.0, 0.0, 0.0], [0.0, 2.518, 0.0], [0.0, 5.036, 0.0], [-2.518, 2.518, 0.0], [-2.518, 6.294, 0.89], [0.0, 1.259, 0.89], [0.0, 3.777, 0.89], [-2.518, 1.259, 0.89], [-2.518, 3.777, 0.89], [-1.259, 3.777, 1.78], [-1.259, 6.294, 1.78], [-3.777, 3.777, 1.78], [1.259, 3.777, 1.78], [-1.259, 1.259, 1.78], [-1.259, 5.036, 2.67], [-3.777, 2.518, 2.67], [1.259, 2.518, 2.67], [1.259, 5.036, 2.67], [-1.259, 2.518, 2.67], [0.0, 2.518, 3.561], [0.0, 5.036, 3.561], [-2.518, 2.518, 3.561], [-2.518, 5.036, 3.561], [0.0, 0.0, 3.561], [-0.0, 3.776, 4.446], [-2.509, 6.296, 4.448], [-2.524, 3.775, 4.448], [-0.005, 1.26, 4.454], [-2.513, 1.258, 4.454], [1.271, 3.782, 5.33], [-1.27, 3.772, 5.331], [-1.259, 1.26, 5.351], [-3.788, 3.775, 5.348], [-1.246, 6.295, 5.349], [1.241, 2.535, 6.2], [-1.243, 5.018, 6.202], [-1.306, 2.523, 6.239], [1.303, 5.03, 6.239], [-3.777, 2.518, 6.274], [-2.518, 5.035, 7.037], [-0.108, 2.547, 7.104], [0.106, 5.001, 7.106], [-2.541, 2.512, 7.213], [-5.013, 2.52, 7.214], [-0.109, 6.21, 7.95], [0.102, 1.335, 7.954], [-0.003, 3.775, 8.034], [-2.514, 3.847, 8.074], [-2.523, 6.229, 8.08], [-3.824, 4.318, 8.683], [-1.21, 5.756, 8.692], [1.234, 3.29, 8.803], [-1.241, 4.258, 8.825], [-1.272, 1.849, 10.473], [-2.462, 5.47, 11.381], [-1.223, 1.515, 14.87], [-2.483, 5.288, 17.308]]}}, {"contact_face": "(100)", "contact_strains_percent": [-0.0, -0.0], "area_angstrom2": 57.1, "formula": "C183K12", "electron_barrier_eV": 4.31, "hole_barrier_eV": 0.99, "interface_energy_J_per_m2": 4.65, "k_mesh": [4, 4, 1], "largest_force_eV_per_angstrom": 0.117, "relaxation_settled": true, "thickest_mixed_layer_angstrom": 0.0, "contact_atoms": 12, "contact_atoms_over_3.6_angstrom_from_the_semiconductors": 4, "structure_from_the_learned_potential": {"lattice_angstrom": [[7.553, 0.0, 0.0], [0.0, 7.553, 0.0], [-2.427, 1.229, 32.483]], "species": ["K", "K", "K", "K", "C", "C", "C", "C", "C", "C", "C", "C", "C", "C", "C", "C", "C", "C", "C", "C", "C", "C", "C", "C", "C", "C", "C", "C", "C", "C", "C", "C", "C", "C", "C", "C", "C", "C", "C", "C", "C", "C", "C", "C", "C", "C", "C", "C", "C", "C", "C", "C", "C", "C", "C", "C", "C", "C", "C", "C", "C", "C", "C", "C", "C", "C", "C", "C", "C", "C", "C", "C", "C", "C", "C", "C", "C", "C", "C", "C", "C", "C", "C", "C", "C", "C", "C", "C", "C", "C", "C", "C", "C", "C", "C", "C", "C", "C", "C", "C", "C", "C", "C", "C", "C", "C", "C", "C", "C", "C", "C", "C", "C", "C", "C", "C", "C", "C", "C", "C", "C", "C", "C", "C", "C", "C", "C", "C", "C", "C", "C", "C", "C", "C", "C", "C", "C", "C", "C", "C", "C", "C", "C", "C", "C", "C", "C", "C", "C", "C", "C", "C", "C", "C", "C", "C", "C", "C", "C", "C", "C", "C", "C", "C", "C", "C", "C", "C", "C", "C", "C", "C", "C", "C", "C", "C", "C", "C", "C", "C", "C", "C", "C", "C", "C", "C", "C", "K", "K", "K", "K", "K", "K", "K", "K"], "cartesian_positions_angstrom": [[4.672, 5.101, -11.351], [0.504, 3.194, -10.688], [4.549, 1.26, -10.414], [0.675, 6.517, -10.328], [5.799, 6.317, -8.787], [5.798, 3.759, -8.784], [6.786, 1.306, -8.769], [4.32, 3.725, -8.694], [4.318, 6.347, -8.688], [0.718, 1.38, -8.649], [1.222, 4.588, -8.087], [3.84, 5.022, -8.062], [6.306, 0.022, -8.028], [6.186, 5.026, -8.03], [6.289, 2.536, -7.994], [1.213, 0.239, -7.971], [3.865, 7.469, -7.946], [1.211, 2.761, -7.928], [3.855, 2.631, -7.92], [2.498, 4.969, -7.254], [2.53, 0.031, -7.227], [7.537, 4.964, -7.214], [2.539, 2.55, -7.164], [7.556, 7.47, -7.134], [5.065, 0.099, -7.083], [5.055, 2.435, -7.065], [7.526, 2.608, -7.044], [5.03, 5.034, -7.017], [2.485, 6.275, -6.323], [0.015, 6.247, -6.276], [2.542, 1.276, -6.266], [2.546, 3.783, -6.232], [7.532, 1.266, -6.216], [5.047, 6.304, -6.198], [7.51, 3.798, -6.179], [5.043, 3.772, -6.176], [5.05, 1.261, -6.165], [1.263, 6.275, -5.382], [3.761, 6.299, -5.367], [1.265, 1.259, -5.367], [1.26, 3.794, -5.344], [6.305, 6.282, -5.34], [3.771, 1.261, -5.329], [3.777, 3.77, -5.324], [6.306, 1.258, -5.305], [6.286, 3.784, -5.296], [1.263, 7.549, -4.474], [1.263, 2.521, -4.462], [1.268, 5.036, -4.456], [3.76, -0.002, -4.455], [3.771, 5.039, -4.456], [6.307, 7.547, -4.442], [3.77, 2.516, -4.439], [6.292, 5.039, -4.433], [6.296, 2.519, -4.426], [0.0, 0.0, -3.561], [0.0, 2.518, -3.561], [0.0, 5.036, -3.561], [2.518, 0.0, -3.561], [2.518, 2.518, -3.561], [2.518, 5.036, -3.561], [5.036, 0.0, -3.561], [5.036, 2.518, -3.561], [5.036, 5.036, -3.561], [0.0, 1.259, -2.67], [0.0, 3.777, -2.67], [0.0, 6.294, -2.67], [2.518, 1.259, -2.67], [2.518, 3.777, -2.67], [2.518, 6.294, -2.67], [5.036, 1.259, -2.67], [5.036, 3.777, -2.67], [5.036, 6.294, -2.67], [1.259, 6.294, -1.78], [1.259, 1.259, -1.78], [1.259, 3.777, -1.78], [3.777, 6.294, -1.78], [3.777, 1.259, -1.78], [3.777, 3.777, -1.78], [6.294, 6.294, -1.78], [6.294, 1.259, -1.78], [6.294, 3.777, -1.78], [1.259, 7.553, -0.89], [1.259, 2.518, -0.89], [1.259, 5.036, -0.89], [3.777, 7.553, -0.89], [3.777, 2.518, -0.89], [3.777, 5.036, -0.89], [6.294, 7.553, -0.89], [6.294, 2.518, -0.89], [6.294, 5.036, -0.89], [2.518, 5.036, 0.0], [2.518, 0.0, 0.0], [2.518, 2.518, 0.0], [5.036, 5.036, 0.0], [5.036, 0.0, 0.0], [5.036, 2.518, 0.0], [7.553, 5.036, 0.0], [7.553, 0.0, 0.0], [7.553, 2.518, 0.0], [2.518, 6.294, 0.89], [2.518, 1.259, 0.89], [2.518, 3.777, 0.89], [5.036, 6.294, 0.89], [5.036, 1.259, 0.89], [5.036, 3.777, 0.89], [7.553, 6.294, 0.89], [7.553, 1.259, 0.89], [7.553, 3.777, 0.89], [3.777, 3.777, 1.78], [3.777, 6.294, 1.78], [3.777, 1.259, 1.78], [6.294, 3.777, 1.78], [6.294, 6.294, 1.78], [6.294, 1.259, 1.78], [1.259, 3.777, 1.78], [1.259, 6.294, 1.78], [1.259, 1.259, 1.78], [3.777, 5.036, 2.67], [3.777, 7.553, 2.67], [3.777, 2.518, 2.67], [6.294, 5.036, 2.67], [6.294, 7.553, 2.67], [6.294, 2.518, 2.67], [1.259, 5.036, 2.67], [1.259, 7.553, 2.67], [1.259, 2.518, 2.67], [5.036, 2.518, 3.561], [5.036, 5.036, 3.561], [5.036, 0.0, 3.561], [7.553, 2.518, 3.561], [7.553, 5.036, 3.561], [7.553, 0.0, 3.561], [2.518, 2.518, 3.561], [2.518, 5.036, 3.561], [2.518, 0.0, 3.561], [0.0, 6.297, 4.428], [2.52, 6.293, 4.433], [7.552, 3.769, 4.439], [5.029, 6.307, 4.442], [2.521, 3.771, 4.456], [5.033, 3.76, 4.455], [2.519, 1.268, 4.458], [7.556, 1.262, 4.462], [5.032, 1.262, 4.475], [1.265, 6.288, 5.296], [6.292, 6.306, 5.306], [6.296, 3.769, 5.328], [1.252, 3.777, 5.323], [3.764, 6.306, 5.339], [1.275, 1.26, 5.343], [6.295, 1.263, 5.367], [3.782, 3.759, 5.367], [3.758, 1.26, 5.383], [6.295, 5.049, 6.164], [1.251, 5.044, 6.173], [1.279, 7.512, 6.182], [3.785, 5.046, 6.195], [6.301, 7.532, 6.219], [1.265, 2.545, 6.232], [6.311, 2.538, 6.267], [3.731, 0.014, 6.28], [3.756, 2.483, 6.323], [2.514, 5.031, 7.011], [0.086, 7.525, 7.047], [7.467, 5.054, 7.061], [5.132, 5.06, 7.079], [4.953, -0.001, 7.14], [0.031, 2.538, 7.163], [2.446, 7.537, 7.218], [5.064, 2.524, 7.23], [2.45, 2.498, 7.251], [0.106, 3.854, 7.917], [0.243, 1.212, 7.932], [4.95, 3.86, 7.944], [5.273, 1.209, 7.983], [0.016, 6.285, 7.992], [2.506, 6.186, 8.025], [5.055, 6.302, 8.028], [2.502, 3.837, 8.052], [2.067, 1.228, 8.091], [6.413, 0.718, 8.662], [3.822, 4.316, 8.676], [1.202, 4.315, 8.682], [1.241, 5.788, 8.767], [3.793, 5.786, 8.772], [6.341, 6.774, 8.782], [6.28, 4.5, 10.415], [4.133, 0.45, 10.464], [0.723, 0.356, 10.704], [2.499, 4.124, 11.205], [2.59, 6.718, 14.916], [6.321, 2.647, 14.428], [2.722, 2.846, 17.702], [6.32, 6.565, 17.65]]}, "structure_relaxed_in_r2scan": {"lattice_angstrom": [[7.553, 0.0, 0.0], [0.0, 7.553, 0.0], [-2.583, 1.119, 32.305]], "species": ["K", "K", "K", "K", "C", "C", "C", "C", "C", "C", "C", "C", "C", "C", "C", "C", "C", "C", "C", "C", "C", "C", "C", "C", "C", "C", "C", "C", "C", "C", "C", "C", "C", "C", "C", "C", "C", "C", "C", "C", "C", "C", "C", "C", "C", "C", "C", "C", "C", "C", "C", "C", "C", "C", "C", "C", "C", "C", "C", "C", "C", "C", "C", "C", "C", "C", "C", "C", "C", "C", "C", "C", "C", "C", "C", "C", "C", "C", "C", "C", "C", "C", "C", "C", "C", "C", "C", "C", "C", "C", "C", "C", "C", "C", "C", "C", "C", "C", "C", "C", "C", "C", "C", "C", "C", "C", "C", "C", "C", "C", "C", "C", "C", "C", "C", "C", "C", "C", "C", "C", "C", "C", "C", "C", "C", "C", "C", "C", "C", "C", "C", "C", "C", "C", "C", "C", "C", "C", "C", "C", "C", "C", "C", "C", "C", "C", "C", "C", "C", "C", "C", "C", "C", "C", "C", "C", "C", "C", "C", "C", "C", "C", "C", "C", "C", "C", "C", "C", "C", "C", "C", "C", "C", "C", "C", "C", "C", "C", "C", "C", "C", "C", "C", "C", "C", "C", "C", "K", "K", "K", "K", "K", "K", "K", "K"], "cartesian_positions_angstrom": [[4.481, 4.998, -11.172], [0.513, 3.231, -10.672], [4.583, 1.236, -10.476], [0.545, 6.573, -10.38], [5.79, 6.321, -8.79], [5.802, 3.749, -8.813], [6.786, 1.315, -8.809], [4.294, 3.713, -8.698], [4.287, 6.349, -8.695], [0.753, 1.394, -8.642], [1.23, 4.609, -8.113], [3.811, 5.02, -8.081], [6.308, 0.023, -8.041], [6.191, 5.024, -8.06], [6.292, 2.534, -7.999], [1.22, 0.251, -7.972], [3.854, 7.456, -7.938], [1.225, 2.746, -7.938], [3.849, 2.636, -7.919], [2.496, 4.971, -7.253], [2.524, 0.033, -7.214], [7.532, 4.966, -7.232], [2.534, 2.551, -7.153], [7.545, 7.476, -7.146], [5.07, 0.095, -7.086], [5.067, 2.441, -7.067], [7.522, 2.596, -7.054], [5.033, 5.033, -7.038], [2.488, 6.275, -6.322], [0.014, 6.247, -6.288], [2.534, 1.277, -6.262], [2.542, 3.788, -6.234], [7.538, 1.268, -6.22], [5.041, 6.302, -6.205], [7.517, 3.801, -6.195], [5.04, 3.77, -6.185], [5.051, 1.261, -6.171], [1.262, 6.275, -5.386], [3.758, 6.299, -5.367], [1.263, 1.261, -5.362], [1.26, 3.796, -5.349], [6.306, 6.282, -5.346], [3.771, 1.263, -5.333], [3.776, 3.774, -5.327], [6.305, 1.256, -5.31], [6.289, 3.783, -5.304], [1.261, 7.548, -4.473], [1.262, 2.524, -4.46], [1.265, 5.038, -4.458], [3.762, 0.001, -4.456], [3.771, 5.04, -4.454], [6.306, 7.547, -4.445], [3.771, 2.516, -4.442], [6.294, 5.039, -4.437], [6.298, 2.518, -4.431], [0.0, 0.0, -3.561], [0.0, 2.518, -3.561], [0.0, 5.036, -3.561], [2.518, 0.0, -3.561], [2.518, 2.518, -3.561], [2.518, 5.036, -3.561], [5.036, 0.0, -3.561], [5.036, 2.518, -3.561], [5.036, 5.036, -3.561], [0.0, 1.259, -2.67], [0.0, 3.777, -2.67], [0.0, 6.294, -2.67], [2.518, 1.259, -2.67], [2.518, 3.777, -2.67], [2.518, 6.294, -2.67], [5.036, 1.259, -2.67], [5.036, 3.777, -2.67], [5.036, 6.294, -2.67], [1.259, 6.294, -1.78], [1.259, 1.259, -1.78], [1.259, 3.777, -1.78], [3.777, 6.294, -1.78], [3.777, 1.259, -1.78], [3.777, 3.777, -1.78], [6.294, 6.294, -1.78], [6.294, 1.259, -1.78], [6.294, 3.777, -1.78], [1.259, 7.553, -0.89], [1.259, 2.518, -0.89], [1.259, 5.036, -0.89], [3.777, 7.553, -0.89], [3.777, 2.518, -0.89], [3.777, 5.036, -0.89], [6.294, 7.553, -0.89], [6.294, 2.518, -0.89], [6.294, 5.036, -0.89], [2.518, 5.036, 0.0], [2.518, 0.0, 0.0], [2.518, 2.518, 0.0], [5.036, 5.036, 0.0], [5.036, 0.0, 0.0], [5.036, 2.518, 0.0], [7.553, 5.036, 0.0], [7.553, 0.0, 0.0], [7.553, 2.518, 0.0], [2.518, 6.294, 0.89], [2.518, 1.259, 0.89], [2.518, 3.777, 0.89], [5.036, 6.294, 0.89], [5.036, 1.259, 0.89], [5.036, 3.777, 0.89], [7.553, 6.294, 0.89], [7.553, 1.259, 0.89], [7.553, 3.777, 0.89], [3.777, 3.777, 1.78], [3.777, 6.294, 1.78], [3.777, 1.259, 1.78], [6.294, 3.777, 1.78], [6.294, 6.294, 1.78], [6.294, 1.259, 1.78], [1.259, 3.777, 1.78], [1.259, 6.294, 1.78], [1.259, 1.259, 1.78], [3.777, 5.036, 2.67], [3.777, 7.553, 2.67], [3.777, 2.518, 2.67], [6.294, 5.036, 2.67], [6.294, 7.553, 2.67], [6.294, 2.518, 2.67], [1.259, 5.036, 2.67], [1.259, 7.553, 2.67], [1.259, 2.518, 2.67], [5.036, 2.518, 3.561], [5.036, 5.036, 3.561], [5.036, 0.0, 3.561], [7.553, 2.518, 3.561], [7.553, 5.036, 3.561], [7.553, 0.0, 3.561], [2.518, 2.518, 3.561], [2.518, 5.036, 3.561], [2.518, 0.0, 3.561], [0.0, 6.298, 4.431], [2.52, 6.293, 4.437], [7.553, 3.771, 4.442], [5.03, 6.306, 4.444], [2.521, 3.771, 4.454], [5.036, 3.762, 4.455], [2.52, 1.265, 4.458], [7.559, 1.261, 4.461], [5.031, 1.261, 4.473], [1.264, 6.29, 5.305], [6.292, 6.305, 5.311], [6.298, 3.77, 5.332], [1.256, 3.775, 5.329], [3.765, 6.307, 5.344], [1.278, 1.261, 5.35], [6.296, 1.263, 5.364], [3.781, 3.759, 5.367], [3.757, 1.258, 5.384], [6.296, 5.051, 6.17], [1.252, 5.041, 6.185], [1.283, 7.518, 6.198], [3.785, 5.043, 6.204], [6.302, 7.537, 6.221], [1.271, 2.54, 6.237], [6.311, 2.534, 6.262], [3.729, 0.011, 6.288], [3.759, 2.487, 6.317], [2.516, 5.032, 7.036], [0.078, 7.523, 7.057], [7.475, 5.066, 7.067], [5.13, 5.069, 7.086], [4.957, -0.008, 7.146], [0.031, 2.534, 7.155], [2.45, 7.537, 7.234], [5.067, 2.524, 7.215], [2.459, 2.497, 7.251], [0.113, 3.848, 7.92], [0.218, 1.224, 7.942], [4.942, 3.853, 7.94], [5.279, 1.221, 7.975], [0.013, 6.292, 8.0], [2.506, 6.192, 8.059], [5.057, 6.308, 8.041], [2.503, 3.812, 8.077], [2.111, 1.236, 8.12], [6.424, 0.754, 8.64], [3.831, 4.288, 8.696], [1.194, 4.295, 8.696], [1.232, 5.795, 8.805], [3.8, 5.785, 8.784], [6.348, 6.787, 8.812], [6.285, 4.622, 10.494], [4.104, 0.494, 10.413], [0.752, 0.451, 10.634], [2.498, 4.221, 11.188], [2.633, 6.78, 14.853], [6.376, 2.711, 14.724], [2.63, 2.935, 17.448], [6.406, 6.549, 17.464]]}}], "notes_on_the_results": {"notes": ["in cell 1 the thin contact has sheared, changed its structure or lost its order, as most atoms in its middle have left its crystal's sites, and the interface energy includes what that gained"]}, "run_times": ["structure search with the learned potential PET-MAD, 4 runs (97 to 195 atoms): 546 to 1,137 s each on 16 vCPUs (AMD EPYC).", "r²SCAN relaxation in our DFT code, 4 runs (97 to 195 atoms): 116 to 214 s each on 16 vCPUs (AMD EPYC).", "r²SCAN single point in our DFT code (97 atoms): 238 s on 16 vCPUs (Intel Xeon).", "r²SCAN single point in our DFT code, 3 runs (114 to 195 atoms): 88 to 150 s each on 16 vCPUs (AMD EPYC)."]}